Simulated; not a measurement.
{"formula": "CoPd2Te2", "space_group": "Ibam", "property": "Raman spectrum", "method": {"name": "harmonic modes at Γ, from force constants by displacements in r²SCAN", "program": "The DFT code, with our own scripts for the modes and their symmetries", "known_error": "In our tests on 8 metals, half of 23 measured Raman lines were met within 2.1%, but three were 13 to 15% off."}, "notes": ["Only a few kinds of bond are examined in naming a mode's motion, so it may also stretch others.", "The lines' areas aren't calculated.", "The magnetic order has less symmetry than the atoms, and the modes are averaged over its domains, so any splitting that it causes is left out.", "Scattering by magnons is left out.", "The k-points can move a metal's low modes far: in our tests a denser mesh raised one by half in one metal, and made a large imaginary one real in another.", "The values leave out spin–orbit coupling.", "The remaining notes are on the crystal's structure and ground state.", "r²SCAN puts the magnetic metals Cr, Fe and Co too low in energy beside many of their compounds, so this crystal's energy above the hull may be too high."], "caution": "Some of these results are doubtful; see the notes after them.", "values": {"lines_allowed_by_symmetry": 15, "strongest_line_cm-1": null, "strongest_line_percent_of_area": null, "strongest_line_efficiency_1e-9_per_cm_per_sr": null, "total_efficiency_1e-9_per_cm_per_sr": null, "lines": [{"frequency_cm-1": 76, "symmetry": "B1g", "kinetic_energy_and_motion": "Pd 50%, Te 50%"}, {"frequency_cm-1": 80, "symmetry": "B3g", "kinetic_energy_and_motion": "Pd 85%, Te 15%"}, {"frequency_cm-1": 94, "symmetry": "B2g", "kinetic_energy_and_motion": "Pd 75%, Te 25%"}, {"frequency_cm-1": 95, "symmetry": "Ag", "kinetic_energy_and_motion": "Pd 67%, Te 33%"}, {"frequency_cm-1": 116, "symmetry": "Ag", "kinetic_energy_and_motion": "Pd 88%"}, {"frequency_cm-1": 117, "symmetry": "B3g", "kinetic_energy_and_motion": "Te 71%, Co 16%"}, {"frequency_cm-1": 122, "symmetry": "B1g", "kinetic_energy_and_motion": "Te 65%, Pd 26%"}, {"frequency_cm-1": 129, "symmetry": "B1g", "kinetic_energy_and_motion": "Pd 73%, Te 25%"}, {"frequency_cm-1": 139, "symmetry": "B2g", "kinetic_energy_and_motion": "Te 64%, Pd 25%"}, {"frequency_cm-1": 156, "symmetry": "B1g", "kinetic_energy_and_motion": "Pd 50%, Te 48%"}, {"frequency_cm-1": 160, "symmetry": "Ag", "kinetic_energy_and_motion": "Te 68%, Pd 32%"}, {"frequency_cm-1": 171, "symmetry": "Ag", "kinetic_energy_and_motion": "Te 87%"}, {"frequency_cm-1": 224, "symmetry": "B3g", "kinetic_energy_and_motion": "Co 84%; stretches Co–Te"}, {"frequency_cm-1": 229, "symmetry": "B2g", "kinetic_energy_and_motion": "Co 88%; stretches Co–Te"}, {"frequency_cm-1": 296, "symmetry": "B1g", "kinetic_energy_and_motion": "Co 88%; stretches Co–Te"}], "optical_modes_by_where_symmetry_allows_them": {"Raman": "4Ag + 5B1g + 3B2g + 3B3g", "infrared": "2B1u + 4B2u + 4B3u", "neither Raman nor infrared": "2Au"}}, "structure": {"cell": {"a": 6.307, "b": 11.152, "c": 5.219}, "sites": [["Co", "4a", 0, 0, 0.25], ["Pd", "8j", 0.1319, 0.3935, 0], ["Te", "8j", 0.2163, 0.1422, 0]], "relaxed_in": "r²SCAN", "starting_structure": "a calculated one from the Materials Project"}, "ground_state": {"method": "r²SCAN", "program": "dft", "energy_above_hull_meV_per_atom": 72, "magnetic_order": "antiferromagnetic", "kind_of_order_is_decided_in_this_method": false}, "notes_on_the_results": {"notes": ["In r²SCAN the crystal has no gap, so any laser would be in resonance.", "A separate calculation of its harmonic spectrum, by frozen waves, found no imaginary mode at its own wavevectors.", "The remaining notes are on the crystal's structure and ground state.", "The magnetic order is undecided, since the lowest states are too close to rank with confidence. DFT often gives a metal weak moments that the real one lacks, so this one's may not be real."]}, "run_times": {"this_property": ["r²SCAN finite-difference Γ-point phonons with their ground state (20 atoms, 252 k-points, spin-polarised): 7.3 h on 16 vCPUs (AMD EPYC)."]}}